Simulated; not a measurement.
{"formula": "BiMnO3", "space_group": "C2/c", "property": "the optical frequencies, with the atoms that move in each", "method": {"name": "lattice dynamics at Γ, starting from the crystal as relaxed in BEEF-vdW", "program": "VASP 6.6.1", "run_in": "BEEF-vdW", "as_run": ["VASP calculated the vibrations at Γ from displacements in BEEF-vdW, for the relaxed crystal, in its magnetic order."], "in_general": "The harmonic frequencies at the zone centre of the primitive cell are calculated in the ground state's own method and magnetic order, for a metal or an insulator. They leave out the longitudinal shift, anharmonicity and the rest of the zone, so they can't show that a crystal is stable. Against 15 or more crystals' measurements, r²SCAN's and HSE06's highest frequency was typically 2 or 3% off, more if soft. Our DFT code gives the force constants, or VASP the forces on displaced atoms, from which our own scripts take them. The scripts impose the crystal's symmetry and the acoustic sum rule, and find the modes.", "caveats": ["The ground state's runs didn't search the filling of the open d or f shell, so a state of lower energy, perhaps with a gap, may have been missed."]}, "notes": ["VASP calculated the vibrations at Γ from displacements in BEEF-vdW, for the relaxed crystal, in its magnetic order."], "structure": {"cell": {"a": 9.726, "b": 5.632, "c": 9.808, "beta": 108.54}, "sites": [["Bi", "8f", 0.1347, 0.2089, 0.6281], ["Mn", "4c", 0.25, 0.25, 0], ["Mn", "4e", 0, 0.241, 0.25], ["O", "8f", 0.0897, 0.1929, 0.0837], ["O", "8f", 0.1562, 0.466, 0.3757], ["O", "8f", 0.1497, 0.0355, 0.8421]], "relaxed_in": "BEEF-vdW", "starting_structure": "a calculated one from the Materials Project"}, "values": {"lowest_optical_vibration_at_Γ_in_cm⁻¹": 47, "highest_vibration_at_Γ_without_the_longitudinal_shift_in_cm⁻¹": 503}, "notes_on_the_results": {"notes": ["Optical vibrations at Γ in cm⁻¹, each with the element that has the largest share of its kinetic energy: 47 (81% Bi), 54 (75% Bi), 62 (91% Bi), 63 (81% Bi), 74 (54% O), 78 (47% Bi), 82 (60% Bi), 84 (84% Bi), 91 (95% Bi), 91 (93% Bi), 93 (90% Bi), 116 (76% O), 134 (39% Bi), 151 (49% O), 161 (57% O), 184 (85% O), 196 (47% Mn), 205 (48% Mn), 210 (66% Mn), 223 (76% O), 228 (90% O), 230 (49% Mn), 239 (62% O), 242 (67% O), 247 (65% O), 258 (68% O), 258 (59% Mn), 262 (79% O), 264 (69% Mn), 270 (54% O), 278 (77% O), 287 (74% O), 303 (91% O), 317 (61% Mn), 322 (98% O), 325 (99% O), 326 (56% O), 329 (56% O), 337 (57% Mn), 339 (51% O), 344 (97% O), 350 (94% O), 352 (94% O), 366 (89% O), 369 (76% O), 370 (96% O), 396 (99% O), 399 (89% O), 408 (99% O), 433 (96% O), 443 (100% O), 451 (99% O), 470 (91% O), 470 (98% O), 475 (94% O), 479 (96% O), 503 (91% O).", "Each element's frequency in cm⁻¹, if one of its atoms moved in every primitive cell, all in step, with the other atoms held, as a root mean square over sites and directions: Bi 105, Mn 260 and O 334. The root mean square of all the frequencies at Γ, with the three acoustic ones as zero, is 288 cm⁻¹."]}, "run_times": {"this_calculation": ["VASP, BEEF-vdW forces in one displaced cell for Γ phonons, 30 runs (20 atoms, 375 k-points, spin-polarised): 38 min to 1.7 h each on 16 vCPUs, summing to 35 h."]}}